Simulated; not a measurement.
{"property": "capture of carriers at a defect's level", "host": "β-Si₃N₄", "formula": "Si3N4", "space_group": "P6_3/m", "defect": "Hg on a site of Si", "symbol": "Hg_Si", "level": "(0/-1)", "series": ["Capture at the levels of Hg_Si in β-Si₃N₄", "Capture at the (0/-1) level of Hg_Si in β-Si₃N₄, alone and with a neighbouring defect", "Capture at the (0/-1) level of defects on a site of Si in β-Si₃N₄", "Capture at the (0/-1) level of Hg on a cation's site, in several hosts"], "method": "Every value is calculated by DFT, and not measured, in our plane-wave PAW DFT code. Each is under its method's name: the screened hybrid HSE06; DD-r²SCAN, which is r²SCAN with a share of 1/ε∞ = 0.248 of unscreened exact exchange; the middle-range hybrid HISS; or plain r²SCAN, whose gap is too narrow. The cell has 168 sites, on r²SCAN's lattice, with one mean-value k-point and smooth cutoffs centred on 480 eV (HSE06 and HISS) and 510 eV (DD-r²SCAN and r²SCAN). Each charge's start came from a search of many sites, shapes and spins in r²SCAN and HSE06. HSE06 relaxed those starts. To find two states that a downhill path joins, one charge's structure is then given the other charge and relaxed. Each method relaxed both states at those spins, and followed each along the line through the minima, with closed shells kept unpolarised. Lower electronic states were searched for at both minima's structures, and not at the other points. The points take a looser SCF tolerance than the default, which moved a test's energy by under 0.2 meV. Where the carrier leaves its orbital on the defect, the difference of the two curves is extended as a straight line. Levels have Kumagai and Oba's correction (Phys. Rev. B 89, 195205), and count from that method's own band edges. The ions beyond the cell are added, as a second vibration that a point charge displaces, to the relaxation energies, Huang–Rhys factors, light, barriers and cross-sections. Cross-sections follow Alkauskas, Yan and Van de Walle (Phys. Rev. B 90, 075202), on each method's anharmonic curves. All take HSE06's electron–phonon coupling with the bands within 26 meV of the edge, uncorrected for the cell's charge, and a point charge's Sommerfeld factor at HSE06's harmonic mean mass. That analysis is by our own code. There is no spin–orbit coupling, dispersion term, vibrational entropy or narrowing of the gap by vibrations.", "lab_check": {"result": "This kind missed most of the marks that were set before it was compared with measurements. Only its levels passed. The figures are HSE06's, mostly for Si, Ge and GaN, and no gate oxide or silicon nitride was checked.", "levels": "Passed in HSE06 and DD-r²SCAN, and missed in the other two. 55 of 57 were found, and missed by 0.13 eV on average (10% of the gap), and by up to 0.67. DD-r²SCAN's missed by 0.13, HISS's by 0.18 and r²SCAN's by 0.28. Differences within a host missed by 0.14 eV, which is 90% of their mean size, though those over 0.2 eV had the right sign in 93% of pairs. The only three in oxides (Ga₂O₃ and ZnO) were all about 0.4 eV too shallow (34 to 71% of their depth). HSE06's gaps of GaN and AlN are 8% too narrow, and the other hybrids' 5 to 16% too wide. Oxides' gaps may be further off.", "relaxation_energies": "Missed. 20 were too large by 0.17 eV on average (53% of the measured mean), as an offset and not a factor, and the other hybrids' were larger still. In GaN about 0.07 eV of that comes from how the measured ones are defined. Changes within a host were good to 28%, and those over 0.1 eV had the right sign in 96% of pairs. Ten phonon energies were 37% too low, largely as they leave out the ions beyond the cell.", "light": "Missed. All 16 energies were too low, by 0.45 eV on average (17%; DD-r²SCAN's missed by 12% and HISS's by 11%) and by up to 1.3 in ZnO, though changes over 0.2 eV within a host all had the right sign. Ten widths in GaN were within 11% on average, but their order was unreliable.", "cross_sections": "Missed badly. 30 of 44 got a value. The 16 that release under three times their relaxation energy were off by a median factor of 10, and by up to 10⁵. The other 14 were off by a median factor of about 6,000, and by up to 10¹⁰ or more, nearly all too low, as were all 7 at attractive centres.", "barriers": "Missed. The cross-sections' own had a value for only 11, which missed by 0.02 eV on average, or as much as their size. Of the 16 classical barriers on the curves, 8 were under 0.1 eV, and the rest were 0.12 to 2.3 eV. So a high barrier or a small cross-section here doesn't show that the real capture is slow."}, "known_error": "A random sample, of 69 levels of 25 defects, was repeated in HSE06 in a cell about twice as large, at one k-point. In gaps over 2 eV the levels moved by 0.3% of the gap on average, the relaxation energies by 1.5% of their mean and the barriers by 5% of theirs. In narrower gaps those were 1.3%, 7% and 27%, the last mostly in a few cases. Cross-sections typically moved under twofold, but at worst by over 10⁵ (in Ge). By the later, fuller set of those repeats, about one in nine distances between the minima, and one in seven Huang–Rhys factors, moved by 10% or more. Searching 26 crossings in all coordinates changed their barriers by about 20% of their mean, and lowered 5 by over 0.1 eV. In a small cell, VASP's HSE06 repeated 172 sums of the two relaxation energies to 0.3% of their mean in the wider gaps, and to 0.5% in the narrower. In one more it ended in another electronic state, and was 55% higher. A barrier that rests on an extended curve is rough. Searching 47 defects again, with three times the random moves, found a state that was over 0.1 eV lower at 5 of their 154 stable charges (3%), all in oxides.", "definitions": "Q is the mass-weighted distance along the straight line from the higher charge's minimum (x = 0) to the lower's (x = 1). A charge's relaxation energy is its energy at the other's structure above its own minimum. Its phonon energy is from the cell's curvature along Q about that minimum, and its Huang–Rhys factor counts the phonons in its relaxation. A barrier on the curves is the least classical energy at which the two states meet, with the carrier at its band's edge. Tunnelling or a crossing off the line can make a real activation energy far lower, and a repulsive centre's field adds to it. Marcus's is (released − λ)²/4λ, for the mean relaxation energy λ, where the two are within twofold. A capture is inverted if it releases more than the final charge's relaxation energy. Light's energies are vertical ones, between the level and that band's edge. They're given where they lie in the gap and both charges keep the carrier on the defect, and don't show that it glows. A width is at half height, for a Gaussian. It takes one vibration along the line for all those in the cell, and so is narrower than they would give wherever soft and stiff ones both take part. A cross-section is for direct capture by many phonons alone, into one final structure, and is the coefficient over √(3kT/m), with the density-of-states mass. It leaves out capture through excited or hydrogen-like states, other vibrations, Auger capture and light, so a real one can be far larger. The carrier is taken to be in its band, though many oxides trap holes by themselves. A host's atom between the sites, with an empty site beside it, has sometimes just swung aside by about 1 Å, with its bonds whole. A small v is a vacancy.", "notes_with_values_in_HSE06_unless_they_name_another_method": ["Some of these results are doubtful; see the notes after them."], "band_gap_eV": {"HSE06": 5.77, "DD-r²SCAN": 6.95, "HISS": 6.62, "r²SCAN": 4.99}, "level_above_valence_band_eV": {"HSE06": 0.9, "DD-r²SCAN": 1.42, "HISS": 1.27, "r²SCAN": 0.43}, "distance_between_the_minima_u½Å": {"HSE06": 3.29, "DD-r²SCAN": 3.39, "HISS": 3.16, "r²SCAN": 1.29}, "longest_move_of_an_atom_Å": {"HSE06": 0.21, "DD-r²SCAN": 0.21, "HISS": 0.2, "r²SCAN": 0.1}, "part_of_each_relaxation_energy_from_ions_beyond_the_cell_eV": 0.21, "states": [{"charge": 0, "net_spin_μB": 2, "structure_in_HSE06": "One Hg lies on a 4-fold site of Si, with 4 N at 2.03 to 2.16 Å.", "relaxation_is_a_rough_one_from_an_extended_curve_in": "r²SCAN", "relaxation_energy_eV": {"HSE06": 0.53, "DD-r²SCAN": 0.63, "HISS": 0.68, "r²SCAN": 0.47}, "phonon_energy_meV": {"HSE06": 16, "DD-r²SCAN": 18, "HISS": 20, "r²SCAN": 36}, "Huang_Rhys_factor": {"HSE06": 21.0, "DD-r²SCAN": 25.0, "HISS": 25.0, "r²SCAN": 8.8}}, {"charge": -1, "net_spin_μB": 1, "structure_in_HSE06": "One Hg lies on a 4-fold site of Si, with 4 N at 2.06 to 2.28 Å.", "relaxation_energy_eV": {"HSE06": 0.65, "DD-r²SCAN": 0.77, "HISS": 0.83, "r²SCAN": 0.51}, "phonon_energy_meV": {"HSE06": 20, "DD-r²SCAN": 21, "HISS": 24, "r²SCAN": 41}, "Huang_Rhys_factor": {"HSE06": 24.0, "DD-r²SCAN": 28.0, "HISS": 28.0, "r²SCAN": 9.1}}], "electron_capture": {"reaction": "Hg_Si(0) + e⁻ → Hg_Si(-1)", "centre": "neutral", "energy_released_eV": {"HSE06": 4.87, "DD-r²SCAN": 5.53, "HISS": 5.36, "r²SCAN": 4.56}, "barrier_rests_on_an_extended_curve_in": "HSE06, DD-r²SCAN, HISS and r²SCAN", "barrier_on_the_curves_eV": {"HSE06": "over 2.5", "DD-r²SCAN": "over 2.5", "HISS": "over 2.5", "r²SCAN": "over 2.5"}, "Marcus's_barrier_eV": {"HSE06": "over 2.5", "DD-r²SCAN": "over 2.5", "HISS": "over 2.5", "r²SCAN": "over 2.5"}, "emitted_light_eV": {"HSE06": 4.22, "DD-r²SCAN": 4.76, "HISS": 4.53, "r²SCAN": 4.05}, "its_width_at_0_K_eV": {"HSE06": 0.44, "DD-r²SCAN": 0.46, "HISS": 0.48, "r²SCAN": 0.46}, "absorbed_light_that_frees_the_carrier_eV": {"HSE06": 5.39, "DD-r²SCAN": 6.16, "HISS": 6.04}, "doubts_on_the_cross_section": "In HSE06 the capture releases over three times its relaxation energy, where one vibration gives far too little, and other routes usually take over.", "direct_multiphonon_cross_section_at_300_K_cm²": {"HSE06": "under 1e-24", "DD-r²SCAN": "under 1e-24", "HISS": "under 1e-24", "r²SCAN": "under 1e-24"}, "in_HSE06": {"coupling_eV_per_u½Å": 0.0077, "coupling_taken_at": "Hg_Si(-1)", "Sommerfeld_factor_at_300_K": 1.0}}, "hole_capture": {"reaction": "Hg_Si(-1) + h⁺ → Hg_Si(0)", "centre": "attractive", "energy_released_eV": {"HSE06": 0.9, "DD-r²SCAN": 1.42, "HISS": 1.27, "r²SCAN": 0.43}, "barrier_rests_on_an_extended_curve_in": "HSE06, DD-r²SCAN and r²SCAN", "barrier_on_the_curves_eV": {"HSE06": 0.09, "r²SCAN": 0.0}, "Marcus's_barrier_eV": {"HSE06": 0.04, "DD-r²SCAN": 0.19, "HISS": 0.09, "r²SCAN": 0.0}, "emitted_light_eV": {"HSE06": 0.37, "DD-r²SCAN": 0.79, "HISS": 0.59}, "its_width_at_0_K_eV": {"DD-r²SCAN": 0.42, "HISS": 0.44}, "absorbed_light_that_frees_the_carrier_eV": {"HSE06": 1.55, "DD-r²SCAN": 2.19, "HISS": 2.1, "r²SCAN": 0.94}, "doubts_on_the_cross_section": "With the coupling at Hg_Si(-1) instead, HSE06 gives 1.6e-14 cm². A value over 4.2e-14 cm² passes what s-wave scattering allows at 300 K, so it only shows that the capture is very fast.", "direct_multiphonon_cross_section_at_300_K_cm²": {"HSE06": 3.5e-13, "DD-r²SCAN": 9.1e-15, "HISS": 6.3e-14, "r²SCAN": 2.6e-13}, "its_range_among_the_hybrids_in_decades": 1.6, "in_HSE06": {"coupling_eV_per_u½Å": 0.051, "coupling_taken_at": "Hg_Si(0)", "Sommerfeld_factor_at_300_K": 21.0, "coefficient_at_300_K_cm³_per_s": 4.1e-06, "cross_section_cm²": {"150 K": 5.9e-13, "450 K": 2.8e-13}, "its_activation_energy_near_300_K_eV": -0.02}}, "agreement_between_methods": {"the_level_lies": {"in the gap's lower half": "HSE06, DD-r²SCAN, HISS and r²SCAN"}, "the_lower_barrier_on_the_curves_is": {"the hole's": "HSE06, DD-r²SCAN, HISS and r²SCAN"}, "the_electron's_capture_is": {"inverted": "HSE06, DD-r²SCAN, HISS and r²SCAN"}, "the_hole's_capture_is": {"inverted": "HSE06, DD-r²SCAN and HISS", "not inverted": "r²SCAN"}, "range_of_λ_among_the_hybrids_as_percent_of_its_mean": 25}, "atoms_in_HSE06": {"orbital_that_takes_the_carrier": "By Löwdin's projections at x = 0.5 and one k-point, which can make like atoms differ, it has 42% on N4 (mostly p), 11% on Hg1 (mostly d), 9% on N2 (mostly p), 9% on N1 (mostly p), 5% on N5 (mostly p) and 5% on N6 (mostly p), and 6% on the half of the atoms that is furthest from the defect.", "bonds_and_near_distances_that_change_most_Å_from_0_to_-1": ["N3–Hg1 2.157 → 2.278", "N4–Hg1 2.162 → 2.070", "N4–Si1 1.706 → 1.647", "Si2–N4 1.706 → 1.647", "N1–Hg1 2.031 → 2.065", "N2–Hg1 2.031 → 2.064"], "columns": "atom | place at x = 0, in Å from the defect's middle | move to x = 1, in Å | moments at x = 0 and 1, in μB | Bader charges likewise", "nearest_atoms": ["Hg1 | 0.00 0.00 0.00 | -0.20 0.02 0.00 | 0.16 0.02 | 0.92 0.85", "N1 | -0.12 0.95 1.79 | 0.18 0.04 0.01 | 0.07 0.01 | -2.07 -2.15", "N2 | -0.12 0.95 -1.79 | 0.18 0.04 -0.01 | 0.07 0.01 | -2.07 -2.15", "N3 | 1.61 -1.44 0.00 | -0.03 0.04 0.00 | 0.63 0.65 | -1.65 -1.66", "N4 | -1.54 -1.52 0.00 | -0.03 -0.02 0.00 | 0.47 0.00 | -1.79 -2.16", "Si1 | -2.28 -1.77 -1.52 | 0.02 -0.03 0.04 | 0.03 0.00 | 3.20 3.20", "Si2 | -2.28 -1.77 1.52 | 0.02 -0.03 -0.04 | 0.03 0.00 | 3.19 3.20", "N5 | -2.46 -3.48 1.50 | -0.01 -0.03 0.04 | 0.05 0.00 | -2.36 -2.40", "N6 | -2.46 -3.48 -1.50 | -0.01 -0.03 -0.04 | 0.05 0.00 | -2.36 -2.40"]}, "curves_in_HSE06": {"columns": "x | Q in u½Å | the cell's energy in eV above its own minimum, of Hg_Si(0) | of Hg_Si(-1). Brackets mark a point that the curve leaves out, as one charge's electrons are changing their state there or before it, and a dash one that wasn't obtained.", "points": ["-2.30 | -7.57 | 2.634 | –", "-1.79 | -5.89 | 1.444 | –", "-1.25 | -4.12 | 0.640 | –", "-0.64 | -2.12 | 0.154 | (0.904)", "0.00 | 0.00 | 0.000 | 0.442", "0.25 | 0.82 | 0.021 | 0.255", "0.50 | 1.65 | 0.083 | 0.117", "0.75 | 2.47 | 0.184 | 0.030", "1.00 | 3.29 | 0.320 | 0.000", "1.54 | 5.08 | (0.718) | 0.160", "2.04 | 6.70 | (1.256) | 0.625", "2.52 | 8.28 | – | 1.417", "3.01 | 9.90 | – | 2.608"]}, "host_crystal": {"primitive_cell_Å": ["0.0000 0.0000 -2.9061", "3.8027 -6.5865 0.0000", "-7.6055 0.0000 0.0000"], "supercell_matrix": [[0, 2, 1], [0, 1, -1], [-4, -1, 0]], "nearest_image_Å": 13.2, "means_over_directions_in_r²SCAN": {"optical_permittivity": 4.02, "static_permittivity": 7.75, "mean_longitudinal_optical_phonon_meV": 130}, "masses_of_one_band_and_valley_in_HSE06": {"electron": {"density_of_states": 0.71, "harmonic_mean": 0.47}, "hole": {"density_of_states": 1.0, "harmonic_mean": 0.96}}}, "notes_on_the_results": {"notes_with_values_in_HSE06_unless_they_name_another_method": ["In r²SCAN the carrier moves to other atoms on the way to the conduction band, and the curves follow it. Its first orbital might give a lower barrier.", "In r²SCAN the carrier changes its orbital on the defect between the minima. The curves keep to one orbital, so barriers beyond that change are less sure.", "In r²SCAN a second electron changes its orbital between the two states, so a real capture probably passes through an excited state."]}, "run_times": ["HSE06 relaxation and search for lower electronic states in our DFT code, 3 runs (168 atoms): 21 to 32 s each on one H200.", "HSE06 in our DFT code: both charges' relaxations, the points of both curves, and the searches for lower electronic states (168 atoms): 162 s on one H200.", "HSE06 relaxation of the perfect supercell, and band edges in the primitive cell, in our DFT code (168 atoms): 27 s on one H200.", "HSE06 electron–phonon couplings with the band edges in our DFT code (168 atoms): 117 s on one H200.", "DD-r²SCAN in our DFT code: both charges' relaxations, the points of both curves, and the searches for lower electronic states (168 atoms): 214 s on one H200.", "DD-r²SCAN relaxation of the perfect supercell, and band edges in the primitive cell, in our DFT code (168 atoms): 17 s on one H200.", "HISS in our DFT code: both charges' relaxations, the points of both curves, and the searches for lower electronic states (168 atoms): 231 s on one H200.", "HISS relaxation of the perfect supercell, and band edges in the primitive cell, in our DFT code (168 atoms): 37 s on one H200.", "r²SCAN in our DFT code: both charges' relaxations, the points of both curves, and the searches for lower electronic states (168 atoms): 684 s on 32 vCPUs (AMD EPYC).", "r²SCAN relaxation of the perfect supercell, and band edges in the primitive cell, in our DFT code (168 atoms): 12 s on 32 vCPUs (AMD EPYC)."]}